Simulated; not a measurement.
{"formula": "Cu2O", "space_group": "P2_1/m", "property": "electronic permittivity and Born charges", "method": {"name": "HSE06 perturbation theory, with the ions held, on the structure from r²SCAN", "program": "dft", "known_error": "In our tests of HSE06 on 19 crystals without moments, the electronic permittivity was typically 2% from the measured one, and at worst 35% too low."}, "notes": ["HSE06, or a U, can also open a gap in a crystal that is really a metal, and an insulator's response then doesn't apply to it.", "The indices and the reflectance, at normal incidence, hold well below the gap and above the vibrations, and the polarisability is by Clausius and Mossotti's relation. A single permittivity is a mean over directions, and the single index and the reflectance follow from the mean electronic permittivity. The principal indices are listed lowest first, and the birefringence is their spread.", "Tensors have x along a and y in the plane of a and b, and a Born tensor is that of the atom at its site's listed position, with a row for each direction of the field. An element's sites are numbered in the structure's order.", "The structure's stability wasn't tested in HSE06.", "The remaining notes are on the crystal's structure and ground state.", "r²SCAN binds monovalent Cu in oxides too weakly against divalent Cu and the metal, by about 0.1 eV for each Cu atom in our test against measurement. So it makes Cu₂O unstable against CuO and Cu, though the real one is stable.", "r²SCAN puts Cu's and Ag's filled d levels too high, so such a compound's gap is typically 0.8 to 1.5 eV too narrow, and can close."], "caution": "Some of these results are doubtful; see the notes after them.", "structure": {"cell": {"a": 3.211, "b": 5.191, "c": 4.547, "beta": 99.09}, "sites": [["Cu", "2a", 0, 0, 0], ["Cu", "2d", 0.5, 0, 0.5], ["O", "2e", 0.1433, 0.25, 0.2929]], "relaxed_in": "r²SCAN", "starting_structure": "a calculated one from the Open Quantum Materials Database"}, "values": {"electronic_permittivity": 7.83, "refractive_index": 2.8, "principal_refractive_indices": [2.406, 2.79, 3.147], "birefringence": 0.741, "reflectance_below_the_gap": 0.224, "electronic_polarisability_Å3_per_formula_unit": 6.21, "electronic_permittivity_tensor": [[6.25, 0, 1.29], [0, 7.79, 0], [1.29, 0, 9.45]], "born_charges_e": [{"site": "Cu1", "mean": 0.78, "tensor": [[0.43, 0.17, 0.04], [0.2, 0.89, 0.65], [0.06, 0.7, 1.02]]}, {"site": "Cu2", "mean": 0.88, "tensor": [[1.03, -0.14, 0.12], [-0.12, 0.96, -0.67], [0.14, -0.73, 0.64]]}, {"site": "O", "mean": -1.66, "tensor": [[-1.46, 0, -0.16], [0, -1.86, 0], [-0.2, 0, -1.66]]}]}, "measured": ["Measured on Cu2O (Pn-3m): electronic permittivity 6.46.", "Measured on Cu2O (cuprite, Pn-3m): refractive index 2.849 (at 671 nm).", "Measured on Cu2O (cuprite, Pn-3m): refractive index 2.849 (red light)."], "ground_state": {"method": "r²SCAN", "program": "dft", "energy_above_hull_meV_per_atom": 162, "magnetic_order": "none"}, "notes_on_the_results": {"notes": ["The crystal has no gap in r²SCAN, and a separate run found one of 0.36 eV in HSE06.", "Where the gap without exact exchange is narrow or closed, as it is here, HSE06's electronic permittivity can be far off.", "The remaining notes are on the crystal's structure and ground state.", "The crystal's relaxation began in space group P2_1 with 6 atoms in the primitive cell, and ended within 0.03 Å of the higher symmetry of space group P2_1/m.", "Another structure of this formula, a measured one (COD 9007497) in space group Pn-3m, lies 136 meV per atom below the crystal."]}, "run_times": {"this_property": ["HSE06 single point (6 atoms, 120 k-points): 11 s on 16 vCPUs (AMD EPYC).", "HSE06 DFPT permittivity and Born charges with their ground state (6 atoms, 120 k-points, 2,688-point non-uniform k-mesh for the field's response in a reduced basis, 36-point k-mesh for the exact exchange in that response): 13 min on 32 vCPUs (AMD EPYC).", "Together these used 6.8 vCPU-hours."]}}